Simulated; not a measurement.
{"formula": "Na3UF7", "space_group": "Cm", "property": "orbital make-up of the electronic states", "method": {"name": "r²SCAN+U (U = 1 eV on uranium), with Löwdin's projections of the states", "program": "dft", "known_error": "We haven't tested it with a U on an f shell, and without a U another choice of orbitals often changes a share by 10 to 60% of itself, and typically moves a centre by 0.1 eV, or by 0.3 for an early metal's d and 0.7 for a metal's p."}, "notes": ["The DFT code projects the states on free atoms' orbitals, made orthogonal by Löwdin's method, and our own script averages over energy, so counts and shares are approximate.", "A shell's centre is the mean energy of the middle 80% of its filled states, over all its element's atoms, and its marks are the means around their 10% and 90% points. Its count includes its share of the bonds, so a formally empty shell has one too.", "What a shell has below the lowest energy that is counted, as in the 2s bands of N, O and F, is left out, so its count can be short.", "Energies are from the valence-band top, and states are counted down to −12 eV. A shell may have gaps between its marks, so its centre is a mean and needn't be a level. Weight in a distant band can pull a mark far out, and the centre too.", "The U lowers the filled states of the shell that it acts on and raises the empty ones, so these figures depend on its size.", "In reality the 5f states of U are much changed by spin–orbit coupling and by correlation, which are left out, so their figures are only a rough guide.", "The shares of the highest filled and the lowest empty state are means over any states that are degenerate with them. Those within 0.3 eV can differ, since a flatter band nearby can outweigh that state.", "The rest of the states lies in shells that aren't named, such as most elements' outer s, or in no orbital, as between the atoms. Most metals' empty p shells aren't projected on, so their neighbours' counts and shares take in part of that weight.", "The d shell of U is wide enough to take in part of the neighbours' states, so its weight in the filled states can be too high.", "The remaining notes are on the crystal's structure and ground state.", "The ground state's moments on uranium are the spins alone, without the orbital moments that spin–orbit coupling brings. The real moments on uranium, and their order, may be quite different, or they may vanish.", "In our tests on UO₂, CeO₂ and CeF₃, the gap in r²SCAN+U was about 1 to 3 eV too narrow (against the measured gaps in Chen and Kaltsoyannis, J. Phys. Chem. C 126, 11426, 2022; Lukens et al., Chemical Science, 2023; and Itoh et al., Journal of Luminescence, 2009).", "With spin–orbit coupling a gap in r²SCAN+U is usually too narrow, so it needn't be nearer the real one than the gap without.", "r²SCAN+U can choose the wrong magnetic order, or give one to a crystal that really has none."], "caution": "The crystal's structure or ground state is in some doubt; see the notes after the results.", "structure": {"cell": {"a": 7.677, "b": 8.149, "c": 6.431, "beta": 123.84}, "sites": [["Na", "2a", 0, 0, 0], ["Na", "4b", 0.0364, 0.2677, 0.5977], ["U", "2a", 0.49, 0, 0.0635], ["F", "2a", 0.1337, 0, 0.7652], ["F", "2a", 0.3537, 0, 0.292], ["F", "2a", 0.6638, 0, 0.8791], ["F", "4b", 0.19, 0.3159, 0.3541], ["F", "4b", 0.4044, 0.2413, 0.8597]], "relaxed_in": "r²SCAN+U (U = 1 eV on uranium)", "starting_structure": "a calculated one from the Alexandria database"}, "values": {"filled_shells": {"U 6d": {"electrons_per_atom": 1.2, "centre_eV": -5.63, "lower_mark_eV": -6.0, "upper_mark_eV": -4.9}, "U 5f": {"electrons_per_atom": 2.6, "centre_eV": -1.17, "lower_mark_eV": -5.0, "upper_mark_eV": 0.0}, "F 2p": {"electrons_per_atom": 5.6, "centre_eV": -4.69, "lower_mark_eV": -5.8, "upper_mark_eV": -3.8}}, "shares_within_0.3_eV_of_the_valence_band_top_percent": {"U 5f": 91, "F 2p": 7, "the rest": 1}, "shares_within_0.3_eV_of_the_conduction_band_bottom_percent": {"U 5f": 92, "F 2p": 6, "the rest": 1}, "shares_of_the_highest_filled_state_percent": {"U 5f": 90, "F 2p": 9, "the rest": 1}, "shares_of_the_lowest_empty_state_percent": {"U 5f": 91, "F 2p": 6, "the rest": 2}, "other_spins_edge_below_the_valence_band_top_eV": 3.49, "other_spins_edge_above_the_conduction_band_bottom_eV": 0.9, "top_and_bottom_have_opposite_spins": false}, "ground_state": {"method": "r²SCAN+U", "program": "dft", "energy_above_hull_meV_per_atom": 50, "magnetic_order": "ferromagnetic", "kind_of_order_is_decided_in_this_method": false}, "notes_on_the_results": {"notes": ["The remaining notes are on the crystal's structure and ground state.", "The magnetic order is undecided, since the lowest states are too close to rank with confidence.", "An order of the f orbitals strains the crystal by up to 0.5% and shifts atoms by up to 0.06 Å, which is averaged out in the structure that is given.", "The electrons with a U may settle in several states, and this is the lowest that a search found in this cell."]}, "run_times": {"this_property": ["r²SCAN+U single point with density of states (11 atoms, 5×5×5 k-mesh, 11×11×11 k-mesh for the density of states, spin-polarised): 3.8 min on 16 vCPUs (Intel Xeon)."]}}